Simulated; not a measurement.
{"molecule": "LaCp2", "what": "How bis(cyclopentadienyl)lanthanum ionises, takes up an electron and breaks into ions, in the gas", "formula": "C10H10La", "ligands": {"Cp": "cyclopentadienyl"}, "about": "Each species is calculated as one molecule in vacuum, in its lowest form found. Molecules are chosen to fill series, and some have never been made.", "series": ["The ions of MCp2, in the gas", "The ions of LaX2, in the gas", "The ions of LaCpₙ, in the gas", "Ions by the loss of Cp from MCp2, in the gas", "Ions by the loss of X from LaX2, in the gas", "Ions by the loss of Cp from LaCpₙ, in the gas"], "method": {"program": "PySCF 2.15.1, with density fitting. Our own code converges most of its orbitals, by direct minimisation, moves the atoms, and does some of its sums in a faster order.", "structures": "Relaxed in ωB97X-D3(BJ) and def2-TZVP (def2-SVP on C and H past 12 atoms), with core potentials beyond Kr, and with diffuse s and p functions for an anion. Differences of its forces gave the harmonic vibrations. Hirshfeld's charges and spins rest on spherical, spin-restricted Hartree–Fock atoms in their ground configurations, with fractional fillings.", "search": "A neutral's shapes, conformers and spins were searched with the learned potential OrbMol-v2, and then with DFT. Each ion was relaxed in its likely spins, first in def2-SVP, from the neutral's structure, from forms that the potential proposed and, with up to 8 atoms, from stretched and bent ones. It's the lowest form that any start reached, even if its bonds changed. Other isomers weren't searched for, and may lie lower.", "energies": "Differences of single points on those structures, with all electrons and scalar relativity (X2C), in x2c-TZVPPall with diffuse s, p and d functions (on H, x2c-TZVPall with a diffuse s). Each electronic state is the lowest found in ωB97X-D3(BJ), and the other methods start from it. Open shells are unrestricted, and so is a singlet where that was found to lower it. The main method is ωB97M-V, whose VV10 term is added after convergence, and B2GP-PLYP is a double hybrid. Each species has the spin that is lowest in ωB97M-V, unless all three other functionals put another lower. PBE0, and r²SCAN more so, tend to spread a hole or an extra electron too widely, which makes such ions too stable. An anion counts only if it holds its electron, in ωB97M-V and at its own structure, since the energy of one that doesn't depends on the basis.", "shared_terms": "Every method's value includes the same spin–orbit shift, from two-component X2C with Boettger's screening, in a split-valence basis, with 30% exact and 70% non-collinear Slater exchange, whose spin part is scaled where a transition metal's spin would otherwise change. In tests that scaling itself lowered a state by up to 0.14 eV (2% of an ionisation energy), and which states had it isn't recorded. The shift can also miss much of a degenerate level's lowering, which matters most in small radicals of heavy metals. Adiabatic values and thresholds are for 0 K, with the same unscaled zero-point energies. Vertical ones have none. An affinity is positive where the anion lies below the neutral.", "neutrals_whose_search_was_refined_in_PBE0-D3(BJ)_in_dft": ["LaCp2", "Cp"]}, "checks_against_measurements": ["On 24 measured vertical ionisation energies of transition metals' compounds (d⁰ and d¹⁰ halides and oxides, metallocenes and two carbonyls), ωB97M-V is off by a mean of 0.22 eV (2.3%), which passes the limit of 5% that was set beforehand, as do its trends. It had no case like this one, so this counts as unchecked.", "On 23 measured adiabatic ionisation energies of transition metals' compounds (small oxides, carbonyls, Cp compounds and three monofluorides), ωB97M-V is off by a mean of 0.22 eV (2.9%), which passes the limit of 5% that was set beforehand, as do its trends. It had no case like this one, so this counts as unchecked.", "On 36 measured adiabatic electron affinities of transition metals' compounds (mostly oxides and carbonyls, with only two halides), ωB97M-V is off by a mean of 0.20 eV (9.8%), which passes the limit of 12% that was set beforehand, as do its trends. It had no case like this one, so this counts as unchecked.", "On 14 measured vertical detachment energies (two thirds of them of metal halides' closed-shell anions), ωB97M-V is off by a mean of 0.13 eV (2.7%), but that is too few to judge. It gave no value for 1 more. Its mean signed error is -2.0%, and its largest is 0.22 eV. Its differences between related molecules are 17% off, and 5 of the 5 that are clearly not zero have the right sign. The other methods' mean errors are PBE0-D3(BJ) 11.1% on 14, r²SCAN-D4 15.0% on 14, B2GP-PLYP-D3(BJ) 5.4% on 14, CCSD(T) 1.2% on 14.", "On 16 measured thresholds of dissociative ionisation (of halomethanes, three hydrides and three carbonyls), ωB97M-V is off by a mean of 0.25 eV (2.1%), which passes the limit of 3% that was set beforehand, as do its trends. It had no case like this one, so this counts as unchecked.", "Vertical affinities and the other thresholds have no check of their own."], "check_of_the_search": "120 of these molecules, of up to 25 atoms, were drawn at random and calculated again from other starts, with twice the search. Of 63 main-group ones, 59 kept their ionisation energies and adiabatic affinity within 0.05 eV (about 0.5% of an ionisation energy), and in 1 a value changed by over 0.2 eV or only one search found the ion. Of 57 with a transition metal, 54 kept their ionisation energies and adiabatic affinity within 0.05 eV (about 0.5% of an ionisation energy), and in none a value changed by over 0.2 eV or only one search found the ion.", "check_in_a_second_code": "Psi4 1.11 repeated ωB97M-V's single points for 56 small molecules drawn at random, from its own first guess and with no search for the electronic state. Of 99 adiabatic ionisation energies and affinities, 88 agree within 0.02 eV (about 0.2% of an ionisation energy, or 1% of an affinity), and 9 differ by over 0.1 eV. In 8 of those Psi4's total energies are the higher, as they would be if it stopped in a higher state. The median difference is 0.3 meV. ", "doubts": ["Some of these results are doubtful; see the notes after them."], "ionisation": {"vertical_ionisation_energy": {"eV": {"ωB97M-V": 4.5, "PBE0-D3(BJ)": 4.6, "r²SCAN-D4": 4.68, "B2GP-PLYP-D3(BJ)": 4.56}, "agreement": "They agree on its sign, and span 0.18 eV (4% of ωB97M-V's).", "of_which_eV": {"spin–orbit": 0.0}}, "adiabatic_ionisation_energy": {"eV": {"ωB97M-V": 4.52, "PBE0-D3(BJ)": 4.62, "r²SCAN-D4": 4.72, "B2GP-PLYP-D3(BJ)": 4.6}, "agreement": "They agree on its sign, and span 0.20 eV (4% of ωB97M-V's).", "of_which_eV": {"zero-point": 0.04, "spin–orbit": 0.01}}, "the_ion's_relaxation_from_the_neutral's_structure_in_ωB97M-V_eV": -0.02, "the_orbital_that_is_emptied_in_ωB97M-V": {"percent_on": {"La 5d": 61, "La 6s": 26, "C 2p": 7, "beyond the free atoms' filled and partly filled shells": 6}, "rms_radius_Å": 2.2, "without_that_electron_it_is_a": "singlet"}}, "attachment": {"vertical_electron_affinity": {"eV": {"ωB97M-V": 0.26, "PBE0-D3(BJ)": 0.38, "r²SCAN-D4": 0.4, "B2GP-PLYP-D3(BJ)": 0.33}, "agreement": "They agree on its sign, and span 0.14 eV (54% of ωB97M-V's).", "of_which_eV": {"spin–orbit": 0.02}}, "adiabatic_electron_affinity": {"eV": {"ωB97M-V": 0.39, "PBE0-D3(BJ)": 0.47, "r²SCAN-D4": 0.51, "B2GP-PLYP-D3(BJ)": 0.44}, "agreement": "They agree on its sign, and span 0.12 eV (31% of ωB97M-V's).", "of_which_eV": {"zero-point": 0.03, "spin–orbit": 0.03}}, "anion's_vertical_detachment_energy": {"eV": {"ωB97M-V": 0.36, "PBE0-D3(BJ)": 0.46, "r²SCAN-D4": 0.49, "B2GP-PLYP-D3(BJ)": 0.42}, "agreement": "They agree on its sign, and span 0.13 eV (36% of ωB97M-V's).", "of_which_eV": {"spin–orbit": 0.03}}, "the_ion's_relaxation_from_the_neutral's_structure_in_ωB97M-V_eV": -0.09, "the_extra_electron's_orbital_in_the_relaxed_anion_in_ωB97M-V": {"percent_on": {"La 6s": 49, "La 5d": 16, "beyond the free atoms' filled and partly filled shells": 30}, "rms_radius_Å": 3.6, "note": "One of the two states is a broken-symmetry singlet, which can make this orbital too local.", "without_that_electron_it_is_a": "doublet"}}, "breaking": {"a_threshold_is": "The least energy that an electron has to bring, for two parts at rest in their lowest forms. An ion can appear later than that, since no barrier or rate of breaking is calculated, and attachment happens only at the molecule's resonances, which aren't calculated either. A negative threshold means that the step gives out energy. To break a bond into neutrals or an ion pair, an electron usually has to excite the molecule first, which can take several eV more than the energy given. Only the breaks that are listed were calculated, and another, such as one within a ligand or the loss of H2 or HX, may need less.", "breaks": [{"parts": [{"species": "LaCp", "name": "(cyclopentadienyl)lanthanum", "spins": {"LaCp": "singlet", "LaCp⁺": "doublet", "LaCp⁻": "doublet"}, "in_ωB97M-V_eV": {"adiabatic ionisation energy": 4.76, "adiabatic electron affinity": 0.56}}, {"species": "Cp", "name": "cyclopentadienyl radical", "spins": {"Cp": "doublet", "Cp⁺": "triplet", "Cp⁻": "singlet"}, "in_ωB97M-V_eV": {"adiabatic ionisation energy": 8.32, "adiabatic electron affinity": 1.78}}], "thresholds": [{"bond dissociation energy at 0 K": "LaCp2 → LaCp + Cp", "eV": {"ωB97M-V": 4.25, "PBE0-D3(BJ)": 4.18, "r²SCAN-D4": 4.06, "B2GP-PLYP-D3(BJ)": 4.43}, "agreement": "They agree on its sign, and span 0.37 eV (9% of ωB97M-V's).", "of_which_eV": {"zero-point": -0.16, "spin–orbit": -0.01}}, {"dissociative ionisation": "e⁻ + LaCp2 → LaCp⁺ + Cp + 2 e⁻", "eV": {"ωB97M-V": 9.01, "PBE0-D3(BJ)": 8.96, "r²SCAN-D4": 8.94, "B2GP-PLYP-D3(BJ)": 9.26}, "agreement": "They agree on its sign, and span 0.32 eV (4% of ωB97M-V's).", "of_which_eV": {"zero-point": -0.16, "spin–orbit": -0.01}, "dissociation_energy_of_LaCp2⁺_into_these_in_ωB97M-V_eV": 4.48}, {"dissociative ionisation": "e⁻ + LaCp2 → LaCp + Cp⁺ + 2 e⁻", "eV": {"ωB97M-V": 12.57, "PBE0-D3(BJ)": 12.42, "r²SCAN-D4": 12.26, "B2GP-PLYP-D3(BJ)": 12.62}, "agreement": "They agree on its sign, and span 0.36 eV (3% of ωB97M-V's).", "of_which_eV": {"zero-point": -0.08, "spin–orbit": -0.01}, "dissociation_energy_of_LaCp2⁺_into_these_in_ωB97M-V_eV": 8.04}, {"dissociative attachment": "e⁻ + LaCp2 → LaCp⁻ + Cp", "eV": {"ωB97M-V": 3.69, "PBE0-D3(BJ)": 3.57, "r²SCAN-D4": 3.44, "B2GP-PLYP-D3(BJ)": 3.89}, "agreement": "They agree on its sign, and span 0.45 eV (12% of ωB97M-V's).", "of_which_eV": {"zero-point": -0.19, "spin–orbit": -0.02}, "dissociation_energy_of_LaCp2⁻_into_these_in_ωB97M-V_eV": 4.08}, {"dissociative attachment": "e⁻ + LaCp2 → LaCp + Cp⁻", "eV": {"ωB97M-V": 2.47, "PBE0-D3(BJ)": 2.45, "r²SCAN-D4": 2.38, "B2GP-PLYP-D3(BJ)": 2.59}, "agreement": "They agree on its sign, and span 0.21 eV (9% of ωB97M-V's).", "of_which_eV": {"zero-point": -0.15, "spin–orbit": -0.01}, "dissociation_energy_of_LaCp2⁻_into_these_in_ωB97M-V_eV": 2.85}, {"ion pair": "e⁻ + LaCp2 → LaCp⁺ + Cp⁻ + e⁻", "eV": {"ωB97M-V": 7.23, "PBE0-D3(BJ)": 7.23, "r²SCAN-D4": 7.25, "B2GP-PLYP-D3(BJ)": 7.43}, "agreement": "They agree on its sign, and span 0.20 eV (3% of ωB97M-V's).", "of_which_eV": {"zero-point": -0.15, "spin–orbit": -0.01}}]}], "notes": ["In ωB97M-V the lowest dissociative ionisation here is e⁻ + LaCp2 → LaCp⁺ + Cp + 2 e⁻, at 9.01 eV. It's the lowest in the other methods too.", "In ωB97M-V the lowest dissociative attachment here is e⁻ + LaCp2 → LaCp + Cp⁻, at 2.47 eV. It's the lowest in the other methods too."]}, "structures": [{"species": "LaCp2", "spin": "doublet", "⟨S²⟩_in_ωB97M-V": 0.75, "in_ωB97X-D3(BJ)": {"parts": [{"part": "La", "count": 1, "Hirshfeld_charge_e": 0.47, "Hirshfeld_spin": 0.8}, {"part": "Cp", "count": 1, "distances_Å": {"La–C": [2.741, 2.757, 2.759, 2.769, 2.783]}, "Hirshfeld_charge_e": -0.24, "Hirshfeld_spin": 0.1}, {"part": "Cp", "count": 1, "distances_Å": {"La–C": [2.72, 2.75, 2.758, 2.791, 2.802]}, "Hirshfeld_charge_e": -0.24, "Hirshfeld_spin": 0.1}], "angles_degrees": {"Cp–La–Cp": [131]}, "zero_point_energy_eV": 4.559, "atoms_Å": "La 0.000 0.000 0.000; C 1.302 -2.410 0.314; C 1.595 -1.989 -1.008; C 0.404 -2.073 -1.776; C -0.629 -2.546 -0.933; C -0.079 -2.744 0.362; H 2.020 -2.506 1.130; H 2.572 -1.672 -1.376; H 0.305 -1.830 -2.835; H -1.659 -2.744 -1.236; H -0.611 -3.146 1.228; C 0.016 2.059 -1.822; C -0.179 2.724 -0.582; C 1.012 2.607 0.176; C 1.948 1.863 -0.583; C 1.332 1.523 -1.818; H -0.695 2.015 -2.648; H -1.079 3.267 -0.283; H 1.190 3.031 1.167; H 2.969 1.623 -0.286; H 1.801 0.975 -2.636"}}, {"species": "LaCp2⁺", "spin": "singlet", "spins_relaxed": ["singlet", "triplet"], "starts_relaxed": {"by the learned potential": 44, "by DFT": 4}, "in_ωB97X-D3(BJ)": {"parts": [{"part": "La", "count": 1, "Hirshfeld_charge_e": 0.98}, {"part": "Cp", "count": 2, "distances_Å": {"La–C": [2.691, 2.691, 2.726, 2.736, 2.752]}, "Hirshfeld_charge_e": 0.01}], "angles_degrees": {"Cp–La–Cp": [129]}, "zero_point_energy_eV": 4.602, "atoms_Å": "La 0.000 0.000 0.000; C 1.339 -2.353 0.320; C 1.636 -1.894 -0.988; C 0.449 -1.983 -1.764; C -0.577 -2.506 -0.933; C -0.031 -2.729 0.356; H 2.053 -2.449 1.143; H 2.615 -1.573 -1.348; H 0.360 -1.751 -2.827; H -1.598 -2.739 -1.247; H -0.554 -3.169 1.208; C 0.030 2.013 -1.823; C -0.140 2.683 -0.581; C 1.052 2.526 0.167; C 1.960 1.752 -0.607; C 1.329 1.446 -1.842; H -0.689 1.993 -2.646; H -1.014 3.267 -0.280; H 1.257 2.962 1.148; H 2.985 1.498 -0.332; H 1.781 0.906 -2.676"}}, {"species": "LaCp2⁻", "spin": "singlet", "⟨S²⟩_in_ωB97M-V": 0.59, "spins_relaxed": ["singlet", "triplet"], "electronic_energies_of_other_low_spins_over_this_one_eV": {"triplet": {"ωB97M-V": 0.1, "PBE0-D3(BJ)": 0.02, "r²SCAN-D4": 0.01, "B2GP-PLYP-D3(BJ)": 0.05}}, "starts_relaxed": {"by the learned potential": 44, "by DFT": 5}, "in_ωB97X-D3(BJ)": {"parts": [{"part": "La", "count": 1, "Hirshfeld_charge_e": -0.07, "Hirshfeld_spin": 0.11}, {"part": "Cp", "count": 1, "distances_Å": {"La–C": [2.799, 2.802, 2.803, 2.805, 2.812]}, "Hirshfeld_charge_e": -0.46, "Hirshfeld_spin": -0.06}, {"part": "Cp", "count": 1, "distances_Å": {"La–C": [2.764, 2.791, 2.795, 2.833, 2.836]}, "Hirshfeld_charge_e": -0.46, "Hirshfeld_spin": -0.06}], "angles_degrees": {"Cp–La–Cp": [125]}, "zero_point_energy_eV": 4.531, "atoms_Å": "La 0.000 0.000 0.000; C 1.297 -2.412 0.598; C 1.846 -2.003 -0.644; C 0.838 -2.120 -1.634; C -0.339 -2.603 -1.010; C -0.058 -2.777 0.371; H 1.823 -2.447 1.552; H 2.865 -1.647 -0.805; H 0.945 -1.869 -2.691; H -1.291 -2.800 -1.504; H -0.761 -3.133 1.127; C 1.707 1.338 -1.714; C 0.417 1.795 -2.097; C -0.069 2.628 -1.055; C 0.912 2.685 -0.039; C 2.014 1.887 -0.440; H 2.356 0.688 -2.303; H -0.098 1.566 -3.030; H -1.043 3.121 -1.033; H 0.826 3.229 0.904; H 2.938 1.738 0.122"}}], "notes_on_the_results": {"doubts": ["The triplet of LaCp2⁻ lies too close to its singlet to be sure of its spin.", "In ωB97M-V, LaCp2⁻ is a mixture of spins (⟨S²⟩ is 0.59, against 0.00 for a pure singlet), and no energy is corrected for that.", "The methods disagree on the spin of LaCp: the triplet is lower in PBE0-D3(BJ) and r²SCAN-D4, by up to 0.06 eV. The relaxed LaCp is taken as the singlet in every method.", "In ωB97M-V, LaCp is a mixture of spins (⟨S²⟩ is 0.45, against 0.00 for a pure singlet), and no energy is corrected for that.", "In the reference determinant of B2GP-PLYP-D3(BJ), LaCp⁻ is a mixture of spins (⟨S²⟩ is 1.13, against 0.75 for a pure doublet), which makes B2GP-PLYP-D3(BJ) less sure.", "In ωB97M-V, LaCp2⁻ at the neutral's structure is a mixture of spins (⟨S²⟩ is 0.69, against 0.00 for a pure singlet), and no energy is corrected for that."]}, "run_times": ["ωB97X-D3(BJ) relaxations of a neutral species, with its vibrations, and its single points in four functionals and with spin–orbit coupling, and its ions at that structure, its Hartree–Fock orbitals and its dipole in small fields, in PySCF (21 atoms): 1,890 s on 16 vCPUs (AMD EPYC).", "search over the ions' shapes, conformers and spins, with the learned potential OrbMol-v2, 3 runs (10 to 21 atoms): 28 to 221 s each on 4 vCPUs (AMD EPYC).", "ωB97X-D3(BJ) relaxations of a cation, with its vibrations, and its single points in four functionals and with spin–orbit coupling, in PySCF (21 atoms): 877 s on 16 vCPUs (AMD EPYC).", "ωB97X-D3(BJ) relaxations of an anion, with its vibrations, and its single points in four functionals and with spin–orbit coupling, in PySCF (21 atoms): 1,749 s on 16 vCPUs (AMD EPYC).", "search over shapes, conformers and spins, with the learned potential OrbMol-v2 (11 atoms): 33 s on 4 vCPUs (AMD EPYC).", "ωB97X-D3(BJ) relaxations of a neutral species, with its vibrations, and its single points in four functionals and with spin–orbit coupling, and its ions at that structure, its Hartree–Fock orbitals and its dipole in small fields, in PySCF (11 atoms): 2,425 s on 8 vCPUs (AMD EPYC).", "ωB97X-D3(BJ) relaxations of a cation, with its vibrations, and its single points in four functionals and with spin–orbit coupling, in PySCF (11 atoms): 817 s on 8 vCPUs (AMD EPYC).", "ωB97X-D3(BJ) relaxations of an anion, with its vibrations, and its single points in four functionals and with spin–orbit coupling, in PySCF (11 atoms): 2,404 s on 8 vCPUs (AMD EPYC).", "ωB97X-D3(BJ) relaxations of a neutral species, with its vibrations, and its single points in four functionals and with spin–orbit coupling, and its ions at that structure, its Hartree–Fock orbitals and its dipole in small fields, in PySCF (10 atoms): 519 s on 4 vCPUs (AMD EPYC).", "ωB97X-D3(BJ) relaxations of a cation, with its vibrations, and its single points in four functionals and with spin–orbit coupling, in PySCF (10 atoms): 537 s on 4 vCPUs (AMD EPYC).", "ωB97X-D3(BJ) relaxations of an anion, with its vibrations, and its single points in four functionals and with spin–orbit coupling, in PySCF (10 atoms): 441 s on 4 vCPUs (AMD EPYC).", "a repeat of two charges' ωB97M-V single points, for the orbital between them, in PySCF, 2 runs (21 atoms): 391 to 438 s each on 16 vCPUs (Intel Xeon)."]}